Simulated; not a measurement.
{"formula": "Hg3O2(SO4)", "space_group": "P3_1", "property": "refractive index and optical absorption", "method": {"name": "r²SCAN by independent particles, moved to HSE06's gap, without excitons, local fields, phonons or spin–orbit coupling", "program": "dft", "known_error": "In our tests on 54 crystals with direct gaps over 1.2 eV, it missed the refractive index measured below the gap by 3% on average, while Abbe numbers were about a quarter too high, and absorption near the edge was often only half the measured."}, "notes": ["Local fields would lower the index and the absorption most for light polarised perpendicular to its layers. In our tests on four layered semiconductors, that index less the one within the layers was 0.2 to 0.6 too high, so a large birefringence may be half the real one, and a small one many times too small or of the wrong sign. If p, d or f levels of Hg form a band edge, spin–orbit coupling mixes them, which can brighten a weak or forbidden transition, though not one that parity forbids, and can shrink the spread between polarisations.", "The onsets share the error of HSE06's gap. In our tests on 150 semiconductors to which it gave 1 to 4 eV, HSE06 missed the measured gap by 0.3 eV on average, and was up to about 1 eV too narrow in ionic ones."], "structure": {"cell": {"a": 7.066, "c": 10.226}, "sites": [["Hg", "3a", 0, 0.2967, 0], ["Hg", "3a", 0.1908, 0.689, 0.3455], ["Hg", "3a", 0.5007, 0.3099, 0.9873], ["S", "3a", 0.0088, 0.7789, -0.0038], ["O", "3a", 0.0604, 0.266, 0.2558], ["O", "3a", 0.0762, 0.6746, 0.0982], ["O", "3a", 0.1149, 0.0124, 0.3921], ["O", "3a", 0.1509, 0.6703, 0.6203], ["O", "3a", 0.392, 0.2515, 0.2355], ["O", "3a", 0.4761, 0.3289, 0.7131]], "relaxed_in": "r²SCAN", "starting_structure": "a measured one from the Crystallography Open Database"}, "values": {"refractive_index_at_long_wavelengths": 1.99, "electronic_permittivity": 3.94, "refractive_index_at_589_nm": 2.05, "refractive_index_at_589_nm_by_polarisation": {"across c": 2.11, "along c": 1.93}, "birefringence_at_long_wavelengths": 0.162, "birefringence_at_589_nm": 0.178, "abbe_number": null, "onset_of_direct_absorption_at_1_per_μm_eV": 2.78, "onset_above_band_gap_eV": 0.67, "onset_of_direct_absorption_at_10_per_μm_eV": 4.48, "direct_absorption_at_589_nm_per_μm": 0, "efficiency_of_an_ideal_solar_cell_0.5_μm_thick_by_direct_absorption_percent": 6.8}, "ground_state": {"method": "r²SCAN", "program": "dft", "energy_above_hull_meV_per_atom": 0, "magnetic_order": "none"}, "notes_on_the_results": {"notes": ["Every transition is moved up by 1.10 eV, which makes the least direct gap 2.38 eV, as in HSE06. The band gap in HSE06 is 2.11 eV, and without phonons nothing is absorbed between the two.", "The transition across r²SCAN's least direct gap, at Γ, is forbidden or nearly so: its Kane energy 2|p|²/m is under 0.01 eV. The first transition at that point whose mean Kane energy is 1 eV or more lies 1.93 eV higher.", "Direct absorption that is under 1 per μm, but can still matter in a thick piece, begins at the least direct gap of 2.38 eV.", "Some polarisation reaches 1 per μm at 2.77 eV, and at 2.89 eV all of them do, a spread of 0.13 eV. By axis, it is first reached at 2.77 eV across c and 2.89 eV along c.", "Up to 9 eV, the mean ε₂, smoothed by 0.1 eV, has a peak of 3.0 at 6.1 eV.", "The mean index rises by 0.0678 from 656 to 486 nm, for an Abbe number of 15.5, which doesn't count, since the crystal absorbs at or near those wavelengths.", "Sunlight (AM1.5G) offers 12.2 mA/cm² above the band gap of 2.11 eV, of which a film 500 nm thick on a mirror, with no reflection at its front, absorbs 4.1 by direct transitions. With only the radiative loss of a perfect absorber with that gap, a film's efficiency would be 6.8%.", "The remaining notes are on the crystal's structure and ground state.", "At its size, the gap in r²SCAN is typically 20 to 40% too narrow, by our tests, and can be under half the real one."]}, "run_times": {"this_property": ["HSE06 single point with band energies (30 atoms, 36 k-points, bands at 2 k-points): 88 s on 16 vCPUs (AMD EPYC).", "r²SCAN single point with independent-particle optics (30 atoms, 48 k-points, 246 bands, k·p interpolation between the k-points): 2.1 min on 4 vCPUs (AMD EPYC).", "r²SCAN single point with independent-particle optics (30 atoms, 48 k-points, 1 k-point for the optics, 39 empty bands): 55 s on 4 vCPUs (AMD EPYC).", "Together these used 35 vCPU-minutes."]}}